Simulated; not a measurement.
{"formula": "TiCoB3", "space_group": "Cmcm", "property": "relaxed structure and formation energy", "method": {"name": "r²SCAN", "program": "dft", "known_error": "On alloys and other crystals with few anions or none in our tests, it missed measured formation enthalpies by 0.05 eV per atom and volumes by 1.5% on average. Its competing phases and elements may have used any of our builds. Put on one zero, their energies agreed within 0.13 meV per atom in nine of ten, but about one magnetic run in fifty ended in another state."}, "notes": ["A learned potential took the relaxation's first steps, and DFT finished it. No distortion of lower symmetry was looked for, except any that an order of spins or orbitals brings, so the crystal may be unstable against one.", "The hull is built from a list of measured and predicted phases of these elements, in the same method. Most of those were relaxed by a learned potential and then loosely by DFT, which in a few left the potential's cell as it was.", "In our tests the cohesive energies of 22 transition metals missed by 0.4 eV per atom on average, and a compound carries its elements' errors in proportion.", "The states at the Fermi level are averaged over about 0.1 eV.", "A label such as B1 counts that element's sites, in the structure's order.", "The formation energy is relative to ω-Ti (lower in r²SCAN than its usual form), ferromagnetic fcc Co (lower in r²SCAN than its usual form) and α-rhombohedral B.", "Our list of phases has no other structure of this formula, so none was compared.", "r²SCAN puts the magnetic metals Cr, Fe and Co too low in energy beside many of their compounds, so one that has been made can seem unstable, most of all where that element is among its competing phases. In our tests, the formation energies of CoSb, Co₂P, Zr₂Co, HfCo₂, FeGe, FeSi and Cr₃Si lay about 0.1 to 0.2 eV per atom above measured ones, but those of Pt's alloys with Cr or Fe (CrPt₃, FePt, FePt₃ and Fe₃Pt) lay about as far below."], "values": {"formation_energy_eV_per_atom": -0.75, "energy_above_hull_meV_per_atom": 34, "cohesive_energy_eV_per_atom": 6.35, "band_gap_eV": 0.0, "states_at_fermi_level_per_eV_per_atom": 0.18, "unenhanced_sommerfeld_coefficient_mJ_per_K2_per_mol_of_atoms": 0.42, "density_g_per_cm3": 5.66, "volume_Å3_per_atom": 8.16, "magnetic_order": "none", "dimensions_of_bonding": 3, "is_polar": false, "nearest_neighbours_Å": {"B–B": 1.74, "Co–B": 2.0, "Ti–B": 2.34}, "neighbours": {"Ti": "12 B (8 at 2.34, 2 at 2.35 and 2 at 2.40 Å), 2 Co at 2.70 Å and 6 Ti (2 at 3.00, 2 at 3.04 and 2 at 3.12 Å)", "Co": "7 B (1 at 2.00, 2 at 2.06 and 4 at 2.21 Å), 4 Co at 2.68 Å and 2 Ti at 2.70 Å", "B1": "3 B at 1.77 Å, 2 Co at 2.06 Å and 4 Ti at 2.34 Å", "B2": "3 B (2 at 1.74 and 1 at 1.77 Å) and 6 Ti (4 at 2.34 and 2 at 2.35 Å)", "B3": "2 B at 1.77 Å (116° apart), 5 Co (1 at 2.00 and 4 at 2.21 Å) and 2 Ti at 2.40 Å"}, "lowest_mixture_of_other_formulas": [{"formula": "TiB2", "space_group": "P6/mmm", "share_of_atoms": 0.6, "formation_energy_eV_per_atom": -1.115, "structure_is_from": "the Materials Project"}, {"formula": "CoB", "space_group": "Pnma", "share_of_atoms": 0.4, "formation_energy_eV_per_atom": -0.287, "structure_is_from": "the Materials Project"}], "energy_above_that_mixture_meV_per_atom": 34}, "structure": {"cell": {"a": 3.119, "b": 17.424, "c": 3.004}, "sites": [["Ti", "4c", 0, 0.0759, 0.25], ["Co", "4c", 0, 0.7955, 0.25], ["B", "4c", 0, 0.3729, 0.25], ["B", "4c", 0, 0.4747, 0.25], ["B", "4c", 0, 0.6805, 0.25]], "relaxed_in": "r²SCAN", "before_relaxation": {"source": "a calculated one from the Alexandria database", "space_group": "Cmcm", "cell": {"a": 3.136, "b": 17.52, "c": 3.013}, "sites": [["Ti", "4c", 0, 0.0756, 0.25], ["Co", "4c", 0, 0.7957, 0.25], ["B", "4c", 0, 0.3733, 0.25], ["B", "4c", 0, 0.4748, 0.25], ["B", "4c", 0, 0.68, 0.25]]}}, "notes_on_the_results": {"notes": ["The relaxed crystal is itself among the listed phases, one from Alexandria.", "No lower state came from starting with parallel or opposed spins.", "Its electrons could fill whole bands, but these overlap the next by at least 0.71 eV."]}, "run_times": {"relaxation_and_ground_state": ["The learned potential PET-OMat, first guess at the structure, which DFT may not use (10 atoms): 13 s on 4 vCPUs (AMD EPYC).", "r²SCAN single point, 12 runs: from 5 s (10 atoms, 384 k-points, light settings) to 82 s (20 atoms, 240 k-points, spin-polarised, light settings) on 4 vCPUs, summing to 5.0 min.", "r²SCAN relaxation (10 atoms, 528 k-points, 6 steps): 26 s on 4 vCPUs (Intel Xeon Platinum 8488C).", "r²SCAN single point with band energies (10 atoms, 640 k-points, bands at 434 k-points): 17 s on 4 vCPUs (Intel Xeon Platinum 8488C).", "Together these used 24 vCPU-minutes."]}}